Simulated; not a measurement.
{"formula": "ZrTa3N6", "space_group": "P2_1/m", "property": "orbital make-up of the electronic states", "method": {"name": "r²SCAN, with Löwdin's projections of the states", "program": "our DFT code", "known_error": "In our tests on 61 crystals, our DFT code and VASP agreed within 0.05 eV on a centre and 1 point on a share nine times in ten, but another choice of orbitals often changes a share by 10 to 60% of itself, and typically moves a centre by 0.1 eV, or by 0.3 for an early metal's d and 0.7 for a metal's p."}, "notes": ["Our DFT code projects the states on free atoms' orbitals, made orthogonal by Löwdin's method, and our own script averages over energy, so counts and shares are approximate.", "A shell's centre is the mean energy of the middle 80% of its filled states, over all its element's atoms, and its marks are the means around their 10% and 90% points. Its count includes its share of the bonds, so a formally empty shell has one too.", "What a shell has below the lowest energy that is counted, as in the 2s bands of N, O and F, is left out, so its count can be short.", "Energies are from the Fermi level, and states are counted down to −12 eV. A shell may have gaps between its marks, so its centre is a mean and needn't be a level. Weight in a distant band can pull a mark far out, and the centre too.", "Densities of states are of both spins, and are converged to about 5%, except beside narrow peaks and in dips. Those at the Fermi level are averaged over about 0.1 eV, so beside a steep edge they take in its tail.", "The rest of the states lies in shells that aren't named, such as most elements' outer s, or in no orbital, as between the atoms. Most metals' empty p shells aren't projected on, so their neighbours' counts and shares take in part of that weight.", "These states are calculated without spin–orbit coupling, which would split Ta 5d."], "structure": {"cell": {"a": 8.552, "b": 3.085, "c": 8.729, "beta": 107.87}, "sites": [["Zr", "2e", 0.051, 0.25, 0.1922], ["Ta", "2e", 0.1673, 0.25, 0.5821], ["Ta", "2e", 0.4344, 0.25, 0.326], ["Ta", "2e", 0.6846, 0.25, 0.0153], ["N", "2e", 0.1278, 0.25, 0.9645], ["N", "2e", 0.3978, 0.25, 0.5623], ["N", "2e", 0.4747, 0.25, 0.1096], ["N", "2e", 0.73, 0.25, 0.7666], ["N", "2e", 0.7993, 0.25, 0.2554], ["N", "2e", 0.9206, 0.25, 0.5903]], "relaxed_in": "r²SCAN", "starting_structure": "a calculated one from the Alexandria database"}, "values": {"filled_shells": {"Zr 4d": {"electrons_per_atom": 2.1, "centre_eV": -4.61, "lower_mark_eV": -7.1, "upper_mark_eV": -1.7}, "Ta 5d": {"electrons_per_atom": 2.7, "centre_eV": -5.58, "lower_mark_eV": -7.6, "upper_mark_eV": -2.4}, "N 2p": {"electrons_per_atom": 4.1, "centre_eV": -4.83, "lower_mark_eV": -7.3, "upper_mark_eV": -2.6}}, "states_at_the_fermi_level_per_eV_per_atom": 0.17, "mean_states_per_eV_per_atom_in_ranges_from_the_fermi_level": {"−1.5 to 0 eV": 0.069, "−0.3 to 0 eV": 0.096, "0 to 0.3 eV": 0.33, "0 to 1.5 eV": 0.35}, "shares_at_the_fermi_level_percent": {"Ta 5d": 65, "N 2p": 20, "Zr 4d": 9, "the rest": 6}, "states_at_the_fermi_level_per_eV_per_atom_of_its_element": {"Zr 4d": 0.15, "Ta 5d": 0.36, "N 2p": 0.056}}, "ground_state": {"method": "r²SCAN", "program": "our DFT code", "energy_above_hull_meV_per_atom": 27, "magnetic_order": "none"}, "notes_on_the_results": {"notes": ["Within 1.5 eV of the Fermi level the density of states, per eV and atom and averaged over about 0.1 eV, is highest (0.52) at the upper end of that range. Within 1.5 eV of the Fermi level it is lowest (0.039) at −1.00 eV."]}, "run_times": {"this_property": ["Our DFT code, r²SCAN single point with density of states (20 atoms, 300 k-points, 1,344-point k-mesh for the density of states): 71 s on 16 vCPUs (AMD EPYC)."]}}